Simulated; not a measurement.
{"formula": "KY(BH4)4", "space_group": "Cmcm", "property": "elastic stiffness", "method": {"name": "r²SCAN, from the stresses under small strains with the atoms relaxed, at 0 K", "program": "dft", "known_error": "In our tests of r²SCAN on semiconductors and insulators without moments, the bulk modulus was typically 6% from the measured one (167 crystals), and the shear modulus 4%, mostly too high (57)."}, "notes": ["The remaining notes are on the crystal's structure and ground state.", "The gap in r²SCAN is typically 20 to 30% too narrow, by our tests."], "caution": "Some of these results are doubtful; see the notes after them.", "values": {"bulk_modulus_GPa": null, "shear_modulus_GPa": null, "young_modulus_GPa": null, "poisson_ratio": null, "elastically_stable": null, "elastic_constants_GPa": null, "density_g_per_cm3": 1.24}, "structure": {"cell": {"a": 8.332, "b": 12.536, "c": 9.647}, "sites": [["K", "4a", 0, 0, 0], ["Y", "4c", 0, 0.3638, 0.25], ["B", "8f", 0, 0.2552, 0.0373], ["B", "8g", 0.2403, 0.4817, 0.25], ["H", "8f", 0, 0.2055, 0.5686], ["H", "8f", 0, 0.3516, 0.013], ["H", "8g", 0.1456, 0.04, 0.25], ["H", "8g", 0.2206, 0.8868, 0.25], ["H", "16h", 0.1192, 0.2367, 0.11], ["H", "16h", 0.1561, 0.4971, 0.1473]], "relaxed_in": "r²SCAN", "starting_structure": "a calculated one from the Materials Project"}, "ground_state": {"method": "r²SCAN", "program": "dft", "energy_above_hull_meV_per_atom": 6, "magnetic_order": "none"}, "notes_on_the_results": {"notes": ["A strain of about 1% moves atoms by up to 0.31 Å, too far for the stresses to be taken as linear in it, so there are no reliable elastic constants. The crystal is very soft along that motion, or unstable. Atoms of the site H6, counting that element's sites in the structure's order, move furthest, one of them roughly along [1−1−1], under the strain ε₂ = −1%, ε₅ = +1.5% (x along a and y in the plane of a and b).", "A linear fit to the stresses all the same gives, in GPa, C₁₁ = 14.5, C₁₂ = 3.3, C₁₃ = 4.2, C₂₂ = 10.4, C₂₃ = 2.1, C₃₃ = 10.4, C₄₄ = 2.9, C₅₅ = 2.9, C₆₆ = 1.5 (atoms relaxed under strains of about 1%, x along a and y in the plane of a and b). Hill's mean of those gives a bulk modulus of 5.9 GPa and a shear modulus of 3.0 GPa. These numbers may be far off, and don't count as results."]}, "run_times": {"this_property": ["r²SCAN relaxation in a fixed cell for the elastic constants, 6 runs (44 atoms, 45 k-points): from 15 s (4 steps) to 27 s (8 steps) on 16 vCPUs (AMD EPYC), summing to 2.0 min."]}}